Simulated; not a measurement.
{"formula": "Rb3NaCe3S8", "space_group": "R-3m", "property": "electric field gradients and quadrupole couplings", "method": {"name": "r²SCAN+rVV10", "program": "dft", "known_error": "In our tests on 74 crystals, 83 quadrupole couplings of various elements lay typically 10% from the measured ones, and within 25% four times in five, though small ones can be far off."}, "notes": ["The gradients are for atoms at rest. Vzz is the tensor's principal value of largest size. A coupling is the size of eQVzz/h, for the isotope's tabulated quadrupole moment Q (Stone, IAEA, INDC(NDS)-0833, 2021). A site's number counts its element's sites in the structure's order.", "Spin–orbit coupling is left out, which can move the gradients at and beside Ce. In our tests it moved some heavy elements' by next to nothing, and Bi's in Bi₂Se₃ by over half.", "The remaining notes are on the crystal's structure and ground state.", "r²SCAN leaves the 4f electron of trivalent Ce at the Fermi level, which can make an insulator a metal. A partly filled 4f shell has several states in r²SCAN, and a calculation can end in one that is up to 0.1 eV per atom above the lowest.", "The gap in r²SCAN+rVV10 is typically 20 to 30% too narrow, by our tests."], "caution": "The crystal's structure or ground state is in some doubt; see the notes after the results.", "structure": {"cell": {"a": 8.208, "c": 22.666}, "sites": [["Rb", "9d", 0.5, 0, 0.5], ["Na", "3a", 0, 0, 0], ["Ce", "9e", 0.5, 0, 0], ["S", "6c", 0, 0, 0.2676], ["S", "18h", 0.1562, 0.8438, 0.6036]], "relaxed_in": "r²SCAN+rVV10", "starting_structure": "a calculated one from the Alexandria database"}, "values": {"sites": {"Rb": {"Vzz_1e21_V_per_m2": -5.04, "asymmetry": 0.75, "isotope": "87Rb", "quadrupole_coupling_size_MHz": 16.3, "highest_NQR_line_MHz": 8.87}, "Na": {"Vzz_1e21_V_per_m2": 0.45, "asymmetry": 0.0, "Vzz_axis": "along c", "isotope": "23Na", "quadrupole_coupling_size_MHz": 1.13, "highest_NQR_line_MHz": 0.566}, "Ce": {"Vzz_1e21_V_per_m2": 11.9, "asymmetry": 0.2}, "S1": {"Vzz_1e21_V_per_m2": -0.071, "asymmetry": 0.0, "isotope": "33S", "quadrupole_coupling_size_MHz": 0.119, "highest_NQR_line_MHz": 0.059}, "S2": {"Vzz_1e21_V_per_m2": -1.5, "asymmetry": 0.64, "isotope": "33S", "quadrupole_coupling_size_MHz": 2.51, "highest_NQR_line_MHz": 1.34}}}, "ground_state": {"method": "r²SCAN+rVV10", "program": "dft", "energy_above_hull_meV_per_atom": 68, "magnetic_order": "none"}, "notes_on_the_results": {"notes": ["The remaining notes are on the crystal's structure and ground state.", "Its Ce comes out tetravalent, with no moment, which is doubtful in a compound without N, O, F or Cl: in our tests Ce was trivalent in all 30 such compounds that had a gap and a measured structure, though most of their formulas ask for that. So the real crystal, if it exists, may have moments on Ce, and then a narrower gap or none, whatever the method's usual error."]}, "run_times": {"this_property": ["r²SCAN+rVV10 single point with electric field gradients (15 atoms, 108 k-points): 63 s on 4 vCPUs (Intel Xeon)."]}}